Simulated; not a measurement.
{"formula": "NbVCP", "space_group": "P-6m2", "property": "orbital make-up of the electronic states", "method": {"name": "r²SCAN, with Löwdin's projections of the states", "program": "our DFT code", "known_error": "In our tests on 61 crystals, our DFT code and VASP agreed within 0.05 eV on a centre and 1 point on a share nine times in ten, but another choice of orbitals often changes a share by 10 to 60% of itself, and typically moves a centre by 0.1 eV, or by 0.3 for an early metal's d and 0.7 for a metal's p."}, "notes": ["Our DFT code projects the states on free atoms' orbitals, made orthogonal by Löwdin's method, and our own script averages over energy, so counts and shares are approximate.", "A shell's centre is the mean energy of the middle 80% of its filled states, over all its element's atoms, and its marks are the means around their 10% and 90% points. Its count includes its share of the bonds, so a formally empty shell has one too.", "Energies are from the Fermi level, and states are counted down to −17 eV. A shell may have gaps between its marks, so its centre is a mean and needn't be a level. Weight in a distant band can pull a mark far out, and the centre too.", "Densities of states are of both spins, and are converged to about 5%, except beside narrow peaks and in dips. Those at the Fermi level are averaged over about 0.1 eV, so beside a steep edge they take in its tail.", "The rest of the states lies in shells that aren't named, such as most elements' outer s, or in no orbital, as between the atoms. Most metals' empty p shells aren't projected on, so their neighbours' counts and shares take in part of that weight."], "values": {"filled_shells": {"Nb 4d": {"electrons_per_atom": 4.2, "centre_eV": null, "lower_mark_eV": null, "upper_mark_eV": -1.1}, "V 3d": {"electrons_per_atom": 3.9, "centre_eV": -3.08, "lower_mark_eV": -7.1, "upper_mark_eV": -0.6}, "C 2p": {"electrons_per_atom": 3.3, "centre_eV": -4.66, "lower_mark_eV": -6.4, "upper_mark_eV": -3.0}, "P 3p": {"electrons_per_atom": 3.6, "centre_eV": -4.32, "lower_mark_eV": -6.6, "upper_mark_eV": -1.9}}, "states_at_the_fermi_level_per_eV_per_atom": 0.37, "mean_states_per_eV_per_atom_in_ranges_from_the_fermi_level": {"−1.5 to 0 eV": 0.34, "−0.3 to 0 eV": 0.38, "0 to 0.3 eV": 0.4, "0 to 1.5 eV": 0.81}, "shares_at_the_fermi_level_percent": {"V 3d": 55, "Nb 4d": 29, "P 3p": 7, "C 2p": 5, "the rest": 4}, "states_at_the_fermi_level_per_eV_per_atom_of_its_element": {"Nb 4d": 0.43, "V 3d": 0.82, "C 2p": 0.075, "P 3p": 0.096}}, "structure": {"cell": {"a": 3.196, "c": 11.17}, "sites": [["Nb", "2g", 0, 0, 0.3419], ["V", "2h", "1/3", "2/3", 0.1437], ["C", "2i", "2/3", "1/3", 0.233], ["P", "1a", 0, 0, 0], ["P", "1d", "1/3", "2/3", 0.5]], "relaxed_in": "r²SCAN", "starting_structure": "a calculated one from the Open Quantum Materials Database"}, "ground_state": {"method": "r²SCAN", "program": "our DFT code", "energy_above_hull_meV_per_atom": 51, "magnetic_order": "none"}, "notes_on_the_results": {"notes": ["Part of Nb 4d lies far down, among the s bands, which pull its lower mark down to −9.6 eV, and can pull its centre too, which comes out at −4.03 eV, so neither is given as a value.", "Within 1.5 eV of the Fermi level the density of states, per eV and atom and averaged over about 0.1 eV, is highest (1.50) at +1.10 eV. Within 1.5 eV of the Fermi level it is lowest (0.21) at −0.95 eV."]}, "run_times": {"this_property": ["Our DFT code, r²SCAN single point with density of states (8 atoms, 676 k-points, 3,456-point k-mesh for the density of states): 74 s on 4 vCPUs (Intel Xeon)."]}}